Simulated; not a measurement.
{"formula": "CsLuGeS3", "space_group": "P2_1/m", "property": "band gap", "method": {"name": "HSE06, without phonons or spin–orbit coupling, but for the values that name the coupling", "program": "dft", "known_error": "In our tests on 150 semiconductors to which it gave 1 to 4 eV, HSE06 missed the measured gap by 0.3 eV on average, and was up to about 1 eV too narrow in ionic ones."}, "notes": ["HSE06's band edges were sought on its k-mesh, at points where the ground state's bands lie at or near their edges, and where its own levels pointed to a narrower gap. So a place that symmetry doesn't fix is usually taken from those bands, and is only rough.", "Coordinates of k are in the reciprocal axes of the conventional cell."], "values": {"band_gap_eV": 1.76, "gap_type": "indirect", "valence_top_at": "near k = (0.04, 0.1, −0.04)", "conduction_bottom_at": "Γ", "least_direct_gap_eV": 1.86, "least_direct_gap_at": "Γ", "band_gap_with_spin_orbit_eV": 1.75}, "structure": {"cell": {"a": 8.724, "b": 3.844, "c": 10.956, "beta": 112.99}, "sites": [["Cs", "2e", 0.2292, 0.25, 0.2728], ["Lu", "2e", 0.6294, 0.25, 0.1535], ["Ge", "2e", 0.1322, 0.25, 0.5611], ["S", "2e", 0.1331, 0.25, 0.7717], ["S", "2e", 0.597, 0.25, 0.9041], ["S", "2e", 0.6744, 0.25, 0.4127]], "relaxed_in": "r²SCAN+rVV10", "starting_structure": "a calculated one from the Open Quantum Materials Database"}, "ground_state": {"method": "r²SCAN+rVV10", "program": "dft", "energy_above_hull_meV_per_atom": 35, "band_gap_eV": 1.38, "magnetic_order": "none"}, "notes_on_the_results": {"notes": ["At their nearest, the two edges' k-points lie 0.17 Å⁻¹ apart.", "The gap with spin–orbit coupling is HSE06's, less the 0.01 eV that the coupling takes from the gap in r²SCAN on this structure."]}, "run_times": {"this_property": ["HSE06 single point with band energies (12 atoms, 48 k-points, bands at 3 k-points): 23 s on 16 vCPUs (AMD EPYC).", "r²SCAN single point, 2 runs (12 atoms): 12 s (30 k-points) and 32 s (120 k-points) on 4 vCPUs (Intel Xeon).", "r²SCAN single point with band energies (12 atoms, 30 k-points, bands at 69 k-points): 5 s on 16 vCPUs (AMD EPYC).", "r²SCAN single point with band energies, 2 runs (12 atoms, 30 k-points): 18 s (bands at 15 k-points) and 20 s (bands at 34 k-points) on 4 vCPUs (Intel Xeon).", "r²SCAN+SOC single point with band energies (12 atoms, 30 k-points, with a search for the band edges over many further k-points): 17 s on 16 vCPUs (Intel Xeon).", "Together these used 17 vCPU-minutes.", "Of these, the runs added for a study of the band edges with spin–orbit coupling (methods run: r²SCAN, r²SCAN+SOC) used 11 vCPU-minutes.", "A calculation may also rest on runs that weren't added for it."]}}